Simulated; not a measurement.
{"formula": "Mn6OF11", "space_group": "Cm", "property": "band gap", "method": {"name": "HSE06, without phonons or spin–orbit coupling", "program": "dft", "known_error": "In our tests on 44 magnetic insulators of 3d metals, HSE06 missed the measured gap, mostly an edge of absorption, by 0.7 eV on average, and was usually too wide."}, "notes": ["Whether the gap is direct is left open, since the calculated cell is nearly 3 copies of a smaller one, whose bands it folds together.", "HSE06 can hold up moments and open a false gap in a compound that is really a metal, as many with one d electron or a mixed valence are.", "The remaining notes are on the crystal's structure and ground state.", "r²SCAN+U can choose the wrong magnetic order, or give one to a crystal that really has none."], "structure": {"cell": {"a": 9.39, "b": 6.897, "c": 7.513, "beta": 109.56}, "sites": [["Mn", "2a", 0, 0, 0], ["Mn", "2a", 0.0031, 0, 0.469], ["Mn", "2a", 0.3152, 0, 0.323], ["Mn", "2a", 0.3309, 0, 0.8152], ["Mn", "2a", 0.6614, 0, 0.1443], ["Mn", "2a", 0.669, 0, 0.6349], ["O", "2a", 0.0909, 0, 0.288], ["F", "2a", 0.2311, 0, 0.0215], ["F", "2a", 0.438, 0, 0.6157], ["F", "2a", 0.5509, 0, 0.3421], ["F", "2a", 0.7628, 0, 0.9338], ["F", "2a", 0.908, 0, 0.6724], ["F", "4b", 0.1621, 0.1929, 0.6383], ["F", "4b", 0.3328, 0.3098, 0.3214], ["F", "4b", 0.498, 0.1979, 0.9751]], "relaxed_in": "r²SCAN+U (U = 1.7 eV on Mn)", "starting_structure": "a calculated one from the Alexandria database"}, "values": {"band_gap_eV": 1.77, "gap_type": null, "least_direct_gap_eV": null, "sizes_of_the_largest_moments_within_atomic_spheres_μB": {"Mn": 4.27}}, "ground_state": {"method": "r²SCAN+U", "program": "dft", "energy_above_hull_meV_per_atom": 28, "band_gap_eV": 0.6, "magnetic_order": "ferrimagnetic"}, "notes_on_the_results": {"notes": ["The remaining notes are on the crystal's structure and ground state.", "Another structure of this formula, one from the Materials Project in space group P-1, lies 17 meV per atom below the crystal."]}, "run_times": {"this_property": ["HSE06 single point with band energies (18 atoms, 45 k-points, bands at 7 k-points, spin-polarised): 80 s on 16 vCPUs (AMD EPYC)."]}}